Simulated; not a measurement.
{"formula": "La4AuGeO", "space_group": "Cmcm", "property": "optical response and colour of a metal", "method": {"name": "r²SCAN", "program": "dft", "known_error": "In our tests on 21 metals, its reflectance near 633 nm missed the measured one by 4 percentage points in the median, but by 19 to 28 in copper, TiN and AuAl₂, and in an earlier test by 38 in VN."}, "notes": ["The spectrum is that of independent particles, without local fields or spin–orbit coupling. The free electrons' damping isn't calculated, but taken as 0.1 eV. The transitions between bands are smeared by 0.1 eV, and their lifetimes, which would smooth peaks and dips, are left out.", "A reflectance is a flat surface's at normal incidence, and the colour is that of its mirror reflection in daylight. They and ε are means over polarisations. The film is free-standing and has that mean ε, and the sunlight is AM1.5G. The sphere is far smaller than the wavelength, and a value for a range is a mean over photon energy.", "r²SCAN misplaces the f levels of La, so the transitions from or to them are unreliable.", "The lowest plasmon is taken as the first energy at which ε₁ rises through zero with an ε₂ under 2, or under 5 if that zero is sharp. The strongest peak of energy loss can lie far higher. Over 8 eV ε₁ often grazes zero, so the plasmon can be many eV wide, and another zero could have counted. Its energy hasn't been tested against measurement."], "structure": {"cell": {"a": 6.902, "b": 15.969, "c": 6.895}, "sites": [["La", "4c", 0, 0.0652, 0.25], ["La", "4c", 0, 0.4294, 0.25], ["La", "8d", 0.25, 0.25, 0], ["Au", "4c", 0, 0.8821, 0.25], ["Ge", "4c", 0, 0.6171, 0.25], ["O", "4c", 0, 0.2488, 0.25]], "relaxed_in": "r²SCAN", "starting_structure": "a calculated one from the Alexandria database"}, "values": {"unscreened_plasma_energy_of_free_electrons_eV": 1.86, "least_unscreened_plasma_energy_over_polarisations_eV": 1.78, "polarisation_of_plasmon_and_onset": "none, as they are those of the mean ε", "lowest_plasmon_eV": 12.02, "interband_onset_eV": null, "reflectance_percent": {"450 nm": 44, "550 nm": 44, "633 nm": 50, "650 nm": 52}, "permittivity_at_633_nm": {"ε1": -2.1, "ε2": 13}, "interband_ε2": {"0.5 eV": 49, "0.75 eV": 37, "1 eV": 25, "1.25 eV": 25, "1.5 eV": 23, "2 eV": 12, "3 eV": 9.2, "5 eV": 6.6}, "plasmonic_quality_−ε1/ε2_at_633_nm": 0.16, "colour_CIELAB": {"L*": 73, "a*": 4, "b*": 1, "C*": 4}, "sunlight_absorbed_by_an_opaque_piece_percent": 48, "daylight_through_a_10_nm_film_percent": 36, "width_of_hyperbolic_range_eV": 0.0, "absorption_of_a_small_sphere_in_water_um2_per_um3": {"400 to 700 nm": 22, "700 to 1350 nm": 6.0}, "mean_interband_ε2_from_800_to_2500_nm": 31}, "ground_state": {"method": "r²SCAN", "program": "dft", "energy_above_hull_meV_per_atom": 68, "magnetic_order": "none"}, "notes_on_the_results": {"notes": ["The free electrons' plasma energy is 1.86 eV (1.8 along a, 1.9 along b and 1.9 along c). The mean ε₁ first rises through zero at 0.32 eV, but with an ε₂ of 62 that is too damped to count as a plasmon. The lowest zero that is sharp, or has little loss, is the plasmon at 12.02 eV.", "Up to 8 eV, the mean ε₂ of the transitions between bands has a local peak of 7.2 at 5.2 eV. It is already over 1 at 0.3 eV, the lowest energy that is looked at, so no onset is given. A clear window, in which it stays under 1 just above the plasmon, is looked for only where the plasmon lies under 5 eV.", "The absorption of a small sphere of it in water has no strong, clear peak between 0.5 and 5 eV, but rises to 53 μm² per μm³ by 5 eV. The sphere's plasmon needs ε₁ near −3.5 and a small ε₂.", "From 3.59 eV to 4.44 eV, ε₁ is negative for one polarisation and positive for another, and that is the widest of several such stretches. But to count as hyperbolic it has to be larger in size than ε₂ in both, and no such range is 0.05 eV wide. Within that stretch it comes nearest at 4.24 eV, where ε is −0.38 + 6.3i along a, 0.84 + 6.7i along b and −0.69 + 6.1i along c."]}, "run_times": {"this_property": ["r²SCAN single point with independent-particle optics (14 atoms, 160 k-points, 80-point k-mesh for the optics, 284 bands, k·p interpolation between the k-points): 5.2 min on 4 vCPUs (Intel Xeon)."]}}